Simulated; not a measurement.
{"material": "amorphous SiO₂/largely crystalline HfO₂ with an oxide layer of 75% Ba and 25% Ta", "family": "dipole layers between amorphous silica and largely crystalline hafnia", "design": {"dopant": "Ta", "codopant": "Ba", "share": 75}, "added_cations_1e14_per_cm2": {"Ba": 5.44, "Ta": 1.81}, "method": "Learned potentials made this structure. NEP89 quenched the two films, and PET-MAD relaxed them, and then, with every mass set to 25 u, melted the middle of the stack at 5000 K, held it at 3200 K for 4.5 ps, cooled it to 1400 K in 9 ps and then to 100 K, and relaxed it. r²SCAN at 500 eV (PAW, Γ point, dipole correction) then relaxed it for up to 12 steps, towards 0.12 eV/Å. Atoms tagged 0 stayed where the potentials put them, and those tagged 2 moved as one body. The undoped stacks' and crystalline oxides' values were calculated beforehand in the DFT code, with the same PAW files. A threshold shift is the vacuum step of a blank, which is the same stack with a layer of HfO₂, less this stack's.", "check_against_measurements": "This method missed its check: for six elements, differences between mean shifts were 0.32 V off, where 0.25 was allowed and predicting no change gives 0.44. That supports a large change's direction, and not its size. The other quantities are unchecked. No measured shift was compared for Ba.", "limits": "There is no silicon channel, gate metal or fixed charge, and the layer was put at the interface by hand. The potentials have no explicit long-range electrostatics. PET-MAD's energies favour large dipoles more than r²SCAN's do, so it probably exaggerates differences between layers. The slab's free faces can set its gap. The melt's height is fixed by an assumed volume for each oxide, which the added thickness mostly repeats.", "note": "This is one small glass. Its step scatters from glass to glass by 0.6 to 1.2 V, depending on the layer, so only the mean of many is a prediction. A state's shares are as the DFT code divides it among the atoms, and another division would give other shares.", "zero_of_the_shifts": "The blank only adds HfO₂ to HfO₂, which should shift nothing, yet its vacuum step lies 0.26 ± 0.05 V from that of the stack with no layer, for an unknown cause. So the zero of these shifts is unsure by about that much, and those from the blank were mostly more negative than the measured ones.", "threshold_shift_of_all_cells_V": {"mean": -1.09, "standard_error": 0.079, "cells": 127, "mean_from_the_stack_with_no_layer": -0.825}, "r2SCAN": {"vacuum_step_hafnia_less_silica_eV": -0.321, "slab_gap_eV": 3.895, "highest_filled_state_shares": {"O": 0.94, "Si": 0.0, "Hf": 0.05, "Ba": 0.01, "Ta": 0.0}, "lowest_empty_state_shares": {"O": 0.39, "Si": 0.03, "Hf": 0.03, "Ba": 0.04, "Ta": 0.51}, "threshold_shift_V": -1.305, "largest_force_left_eV_per_angstrom": 0.441, "dopants": {"Ba": {"effective_coordination_number": 5.01, "oxygen_bond_angstrom": 2.667, "share_of_its_oxygens_on_Si": 0.29, "share_of_its_oxygens_on_Hf": 0.62}, "Ta": {"effective_coordination_number": 4.66, "oxygen_bond_angstrom": 1.915, "share_of_its_oxygens_on_Si": 0.22, "share_of_its_oxygens_on_Hf": 0.56}}, "Si_O_Si_bridges": 45, "oxygens_on_one_Si": 6, "O_O_bonds": 0}, "structure_from_the_learned_potentials": {"cell_angstrom": [10.5, 10.5, 30.0], "elements": "O Si O O O O O O O O O O O Si Si Si O O Si Si O O O O Si Si O Si Si O Si O Si O O O O Si O Si Si O O O Si O O O O O Si O O O O O O O Si O Si O Si O O Si Si Si Si O O O O Hf O O O Hf O O O Hf O O Hf O O Hf Hf O O Hf O O O O Hf O O O O Hf Hf O Hf O Hf Hf O Hf O O O Hf O O Hf O O Hf O O O Hf Hf O Hf O O O O Hf Hf O O Hf O O O O O Hf O O O O O O O Ba Ba O O Ba Ba Ba Ta Ta O O Ba O O", "tags": "1001100011101111001100100000111001101100011111010110100111100001110011001211212221112211222111111221212222212112122211212211211122122112211122211111111111111111111", "positions_angstrom": [[8.066, 9.564, 12.601], [8.002, 7.991, 6.181], [7.133, 3.147, 7.552], [8.029, 6.415, 9.517], [10.247, 4.746, 12.521], [8.863, 3.274, 5.644], [6.727, 7.056, 5.794], [1.797, 2.548, 8.631], [9.722, 7.433, 12.497], [4.719, 5.23, 12.986], [2.24, 6.343, 11.277], [3.029, 1.208, 6.717], [0.744, 4.799, 10.032], [7.991, 0.577, 13.346], [10.137, 4.096, 11.036], [2.585, 7.871, 11.063], [7.755, 9.486, 5.519], [6.931, 1.698, 5.295], [4.904, 4.684, 11.502], [3.671, 10.306, 11.858], [6.109, 5.636, 7.927], [7.339, 0.576, 7.655], [0.115, 2.536, 10.763], [2.779, 5.827, 8.532], [5.842, 5.8, 6.34], [6.678, 1.872, 8.422], [9.803, 2.257, 8.1], [6.895, 0.259, 6.096], [4.78, 8.971, 9.539], [0.186, 6.102, 14.711], [9.685, 6.061, 13.462], [10.271, 7.116, 8.312], [10.006, 3.238, 6.781], [2.358, 0.451, 11.157], [5.955, 3.424, 11.55], [5.298, 10.439, 6.099], [5.689, 5.827, 10.6], [7.413, 2.832, 11.184], [10.113, 4.796, 7.227], [2.876, 5.554, 6.933], [8.895, 7.682, 8.97], [7.186, 1.871, 9.914], [8.516, 3.98, 10.79], [3.712, 7.86, 9.938], [9.33, 8.853, 11.841], [7.983, 1.864, 12.338], [8.03, 8.326, 7.765], [3.535, 4.297, 10.626], [1.516, 6.285, 6.348], [4.896, 10.03, 10.799], [0.997, 10.17, 10.738], [4.183, 9.732, 8.264], [9.127, 0.835, 14.44], [0.881, 2.665, 6.132], [4.234, 6.1, 6.209], [9.061, 8.672, 10.241], [3.204, 8.757, 12.315], [1.329, 8.629, 10.413], [2.333, 5.256, 10.034], [3.01, 3.944, 6.739], [10.464, 6.344, 6.888], [6.355, 4.455, 5.524], [4.367, 0.51, 7.302], [8.148, 5.912, 13.968], [0.426, 0.37, 9.418], [6.423, 6.441, 9.309], [2.219, 2.569, 7.051], [7.271, 3.165, 5.939], [0.404, 1.972, 9.25], [6.071, 8.052, 9.298], [9.401, 7.14, 5.882], [5.075, 1.674, 8.205], [7.451, 7.291, 21.053], [9.171, 10.05, 24.277], [0.6, 1.332, 17.189], [2.604, 1.309, 18.748], [5.671, 8.587, 22.884], [9.014, 5.884, 20.598], [2.171, 0.81, 22.697], [2.172, 3.335, 22.886], [7.422, 0.844, 24.653], [7.49, 8.636, 19.351], [3.568, 3.813, 17.198], [9.267, 9.702, 19.166], [7.42, 7.468, 23.174], [3.92, 6.095, 24.645], [5.122, 9.214, 15.376], [3.756, 3.138, 18.992], [2.172, 10.052, 24.279], [3.922, 8.903, 24.705], [9.169, 0.804, 22.694], [5.704, 0.642, 20.45], [7.402, 9.996, 20.902], [8.965, 1.888, 18.839], [0.297, 4.041, 16.985], [9.114, 7.128, 19.016], [7.493, 3.308, 19.178], [3.922, 0.844, 24.649], [2.172, 8.585, 22.886], [3.876, 2.079, 21.032], [5.672, 6.061, 22.692], [2.3, 5.844, 20.469], [3.921, 2.22, 23.178], [9.171, 3.33, 22.889], [5.671, 4.804, 24.274], [7.418, 3.654, 24.704], [3.92, 7.471, 23.175], [0.346, 2.959, 18.573], [7.42, 8.902, 24.7], [5.29, 8.282, 17.252], [1.842, 3.973, 19.619], [0.423, 3.651, 24.704], [4.196, 4.881, 19.952], [5.672, 10.053, 24.277], [9.173, 8.582, 22.886], [0.419, 6.092, 24.654], [9.11, 0.728, 20.564], [3.807, 7.105, 21.106], [9.175, 6.054, 22.693], [2.455, 0.515, 20.687], [2.166, 6.059, 22.695], [3.922, 3.654, 24.703], [7.143, 4.865, 20.406], [0.395, 8.264, 19.134], [0.421, 7.465, 23.179], [1.845, 6.827, 18.829], [5.567, 6.191, 20.587], [0.398, 6.843, 20.972], [0.422, 8.901, 24.705], [7.421, 6.095, 24.645], [7.516, 2.03, 21.014], [2.171, 4.803, 24.277], [7.42, 2.217, 23.179], [9.504, 4.285, 19.54], [4.105, 10.001, 20.688], [0.422, 2.216, 23.178], [5.671, 3.337, 22.883], [1.158, 9.561, 20.321], [5.345, 1.642, 16.089], [0.41, 1.717, 20.904], [5.674, 0.811, 22.696], [9.171, 4.802, 24.277], [0.419, 0.842, 24.649], [6.162, 10.074, 18.718], [5.795, 7.352, 19.029], [5.669, 2.326, 19.109], [3.56, 9.36, 17.645], [2.78, 0.522, 15.535], [7.351, 4.0, 17.375], [0.581, 2.437, 14.856], [2.24, 5.974, 16.432], [7.343, 8.398, 17.176], [4.053, 0.743, 13.08], [8.818, 5.949, 16.638], [5.533, 4.17, 15.573], [8.055, 0.418, 16.784], [2.123, 0.022, 17.241], [4.762, 0.444, 14.887], [6.535, 0.482, 14.04], [10.455, 10.047, 11.971], [6.011, 7.388, 13.568], [4.893, 6.673, 16.205], [0.903, 9.058, 17.327]]}, "structure_after_r2SCAN": {"cell_angstrom": [10.5, 10.5, 30.0], "elements": "O Si O O O O O O O O O O O Si Si Si O O Si Si O O O O Si Si O Si Si O Si O Si O O O O Si O Si Si O O O Si O O O O O Si O O O O O O O Si O Si O Si O O Si Si Si Si O O O O Hf O O O Hf O O O Hf O O Hf O O Hf Hf O O Hf O O O O Hf O O O O Hf Hf O Hf O Hf Hf O Hf O O O Hf O O Hf O O Hf O O O Hf Hf O Hf O O O O Hf Hf O O Hf O O O O O Hf O O O O O O O Ba Ba O O Ba Ba Ba Ta Ta O O Ba O O", "tags": "1001100011101111001100100000111001101100011111010110100111100001110011001211212221112211222111111221212222212112122211212211211122122112211122211111111111111111111", "positions_angstrom": [[7.922, 9.707, 12.52], [8.002, 7.991, 6.181], [7.133, 3.147, 7.552], [8.014, 6.43, 9.534], [10.306, 4.846, 12.325], [8.863, 3.274, 5.644], [6.727, 7.056, 5.794], [1.797, 2.548, 8.631], [9.44, 7.482, 12.515], [4.618, 5.023, 12.911], [2.26, 6.259, 11.248], [3.029, 1.208, 6.717], [0.747, 4.766, 9.896], [7.963, 0.688, 13.338], [10.143, 4.103, 10.922], [2.58, 7.797, 11.061], [7.755, 9.486, 5.519], [6.931, 1.698, 5.295], [4.858, 4.591, 11.409], [3.673, 10.203, 11.909], [6.109, 5.636, 7.927], [7.339, 0.576, 7.655], [0.121, 2.529, 10.738], [2.779, 5.827, 8.532], [5.842, 5.8, 6.34], [6.678, 1.872, 8.422], [9.803, 2.257, 8.1], [6.895, 0.259, 6.096], [4.752, 8.952, 9.536], [0.264, 6.153, 14.521], [9.694, 6.023, 13.353], [10.271, 7.116, 8.312], [10.006, 3.238, 6.781], [2.326, 0.377, 11.281], [5.965, 3.388, 11.406], [5.298, 10.439, 6.099], [5.648, 5.804, 10.585], [7.45, 2.84, 11.115], [10.113, 4.796, 7.227], [2.876, 5.554, 6.933], [8.895, 7.682, 8.97], [7.243, 1.812, 9.892], [8.528, 3.98, 10.659], [3.668, 7.847, 9.899], [9.189, 8.921, 11.828], [8.03, 1.974, 12.333], [8.03, 8.326, 7.765], [3.518, 4.198, 10.511], [1.516, 6.285, 6.348], [4.858, 9.994, 10.797], [0.98, 10.112, 10.772], [4.183, 9.732, 8.264], [9.218, 0.72, 14.309], [0.881, 2.665, 6.132], [4.234, 6.1, 6.209], [9.017, 8.712, 10.215], [3.214, 8.648, 12.32], [1.298, 8.567, 10.468], [2.327, 5.198, 9.988], [3.01, 3.944, 6.739], [10.464, 6.344, 6.888], [6.355, 4.455, 5.524], [4.367, 0.51, 7.302], [8.223, 5.567, 13.855], [0.482, 0.343, 9.432], [6.407, 6.438, 9.313], [2.219, 2.569, 7.051], [7.271, 3.165, 5.939], [0.413, 1.942, 9.241], [6.046, 8.039, 9.291], [9.401, 7.14, 5.882], [5.075, 1.674, 8.205], [7.75, 6.471, 20.686], [9.479, 9.212, 23.894], [0.83, 0.522, 16.796], [2.85, 0.637, 18.306], [5.979, 7.748, 22.501], [9.308, 5.06, 20.229], [2.479, -0.029, 22.314], [2.48, 2.496, 22.503], [7.73, 0.005, 24.27], [7.814, 7.844, 19.049], [3.86, 3.556, 16.811], [9.623, 8.881, 18.914], [7.728, 6.63, 22.791], [4.227, 5.256, 24.262], [5.728, 8.966, 15.214], [4.097, 2.434, 18.354], [2.479, 9.213, 23.896], [4.23, 8.064, 24.322], [9.477, -0.034, 22.311], [5.984, -0.102, 20.077], [7.688, 9.224, 20.547], [9.264, 1.092, 18.442], [0.644, 3.264, 16.568], [9.41, 6.336, 18.698], [7.777, 2.506, 18.764], [4.229, 0.006, 24.266], [2.479, 7.746, 22.503], [4.224, 1.307, 20.654], [5.98, 5.222, 22.309], [2.645, 5.002, 20.064], [4.229, 1.381, 22.795], [9.479, 2.491, 22.506], [5.979, 3.965, 23.891], [7.726, 2.816, 24.321], [4.228, 6.632, 22.792], [0.655, 2.202, 18.176], [7.728, 8.064, 24.318], [5.689, 7.705, 16.949], [2.19, 3.146, 19.184], [0.73, 2.813, 24.321], [4.524, 4.066, 19.528], [5.98, 9.214, 23.894], [9.481, 7.743, 22.503], [0.726, 5.254, 24.271], [9.393, -0.028, 20.2], [4.116, 6.275, 20.715], [9.482, 5.215, 22.31], [2.78, -0.137, 20.281], [2.473, 5.22, 22.312], [4.23, 2.815, 24.32], [7.467, 4.071, 19.99], [0.731, 7.413, 18.825], [0.728, 6.626, 22.796], [2.156, 5.999, 18.438], [5.867, 5.383, 20.185], [0.722, 6.072, 20.594], [0.73, 8.062, 24.322], [7.728, 5.257, 24.262], [7.821, 1.26, 20.636], [2.479, 3.964, 23.894], [7.728, 1.378, 22.796], [9.827, 3.506, 19.113], [4.395, 9.264, 20.24], [0.729, 1.378, 22.795], [5.979, 2.498, 22.5], [1.652, 8.832, 19.708], [4.847, 1.206, 16.281], [0.708, 0.926, 20.533], [5.982, -0.028, 22.314], [9.479, 3.963, 23.894], [0.727, 0.003, 24.266], [6.508, 9.318, 18.337], [6.09, 6.601, 18.65], [5.968, 1.58, 18.747], [3.829, 8.587, 17.27], [2.914, -0.365, 15.219], [7.566, 3.285, 17.01], [1.013, 1.723, 14.545], [2.593, 5.694, 15.909], [7.749, 7.606, 16.883], [4.129, 0.597, 13.133], [9.136, 5.185, 16.397], [5.829, 3.623, 15.206], [8.856, -0.618, 16.467], [2.336, -0.809, 16.96], [4.892, 0.082, 14.901], [6.562, 0.842, 14.152], [10.397, 10.03, 11.97], [6.194, 7.047, 13.383], [5.235, 6.259, 15.695], [1.112, 8.223, 16.944]]}, "run_times": ["melt and quench of 2 cells with the learned potential PET-MAD, 64 runs (163 atoms): 2,052 to 5,131 s each on 4 vCPUs (AMD EPYC, Intel Xeon).", "r²SCAN relaxation, 128 runs (163 atoms): 124 to 1,197 s each on 16 vCPUs (AMD EPYC, Intel Xeon).", "HSE06 single point, 4 runs (163 atoms): 412 to 1,347 s each on 16 vCPUs (AMD EPYC, Intel Xeon)."]}